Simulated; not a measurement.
{"material": "ZnO with Mg on 16.7% of the cation sites, as a (0001) film at -3% biaxial strain", "wanted": "its permittivity, stiffness and piezoelectric constants", "series": ["ZnO with 8 Mg on cation sites, in a cell of 48 formula units, as a film: the strain changes", "ZnO with n Mg on cation sites, in a cell of 48 formula units, as a film at -3% strain: the number n changes"], "method": "Plane-wave PAW DFT in our DFT code, at 0 K, in a neutral periodic cell of 48 formula units, Zn40Mg8O48, with a smooth cutoff centred at 570 eV (510 in HSE06). Structures were searched with the learned potential PET-MAD, and relaxed on the forces of r²SCAN+rVV10. The cations are in one fixed quasi-random arrangement. The film is a bulk cell with no surfaces, whose plane is held at this strain from the same composition's stress-free wurtzite phase (positive is tensile). Its height is free. Values in r²SCAN, PBEsol and LDA are each relaxed again in that functional, on its own lattice. Gaps are between the last filled and the first empty level on four k-points that include Γ, after a search for lower electronic states, and HSE06's are on the r²SCAN+rVV10 structures. Optical permittivities and Born charges are by perturbation theory, on k-points that our DFT code refines. The ions' harmonic response, the stiffness and the Berry phases are by finite differences on a shifted 2×2×2 k-mesh.", "definitions": "Permittivities are relative and at fixed strain, stiffnesses are at fixed field, and piezoelectric constants are the proper ones. All are those of one domain, with no part from moving walls, hopping defects or a change of phase. Axis 3 is c, from a cation to the anion that it bonds along c, and the tensors are averaged about it. d33f = e33/C33 and e31f = e31 − e33·C13/C33 are a clamped film's, kt² = e33²/(e33² + ε₀·ε33·C33), and the sound speed is the longitudinal one at open circuit. Stiffnesses are the slopes of the stress in the strained state, and C13 is that of σ3. The effective polar frequency is that at which one vibration with all the Born charges' strength would give the ions' part of the permittivity. The shifts are means along axis 3, for a field or a strain along it, and linearity is tested only there. Coordinations are Hoppe's effective ones.", "known_errors": ["Mean errors of r²SCAN+rVV10 against measurements at room temperature, with marks that were set beforehand: undoped wurtzites' stiffness, 5% on 15 values (mark 10%); undoped wurtzites' piezoelectric constants, 17% on 6 values (mark 20%); undoped wurtzites' static permittivity, 8% on 5 values (mark 15%); d33 in wurtzite alloys other than AlScN, 57% on 4 values (mark 30%), which misses; their gain in d33, 37% on 6 changes with doping (mark 50%); wurtzites' optical permittivity, 12% on 11 values (mark 10%) and 37% on 5 changes with doping (mark 50%), which misses.", "For ZnO and its alloys alone, the sizes were off by these amounts: static permittivity +12 to +18% (2 values); constants e +9 to +43% (3 values); constants d +71 to +122% (2 values); stiffness −19 to +14% (5 values); optical permittivity +13 to +20% (7 values).", "Most alloys' measured values are films' or resonators', and laboratories differ by up to about half, so that error may not all be the method's. Strained films, GaN's piezoelectric constants and hosts other than AlN, GaN and ZnO weren't checked against measurements.", "Against denser k-meshes, in three alloys, the semilocal permittivities, stiffnesses and e33 moved by 0.2% at most, and the shears' e by under 2%.", "In 8 polar cells VASP, along our DFT code's patterns of shifts, differed on average by 12.6% in the ions' part of ε33, 1.2% in e33 and 0.3% in C33.", "In 12 nitride alloys, the standard deviation between two or three quasi-random arrangements was 0 to 8% in e33, 1 to 12% in d33f and 0 to 5% in ε33."], "phases": {"wurtzite": {"static_permittivity_33": {"r²SCAN+rVV10": 8.17, "r²SCAN": 8.28, "PBEsol": 9.13, "LDA": 8.55}, "static_permittivity_11": {"r²SCAN+rVV10": 7.62, "r²SCAN": 7.65, "PBEsol": 8.5, "LDA": 8.05}, "optical_permittivity_33": {"r²SCAN+rVV10": 4.13, "r²SCAN": 4.09, "PBEsol": 4.73, "LDA": 4.6}, "optical_permittivity_11": {"r²SCAN+rVV10": 3.94, "r²SCAN": 3.9, "PBEsol": 4.53, "LDA": 4.39}, "e33_C_per_m2": {"r²SCAN+rVV10": 1.01, "r²SCAN": 0.96, "PBEsol": 0.95, "LDA": 1.02}, "e31_C_per_m2": {"r²SCAN+rVV10": -0.82, "r²SCAN": -0.8, "PBEsol": -0.82, "LDA": -0.84}, "e15_C_per_m2": {"r²SCAN+rVV10": -0.65, "r²SCAN": -0.62, "PBEsol": -0.62, "LDA": -0.65}, "d33f_pm_per_V": {"r²SCAN+rVV10": 3.62, "r²SCAN": 3.49, "PBEsol": 3.56, "LDA": 3.48}, "e31f_C_per_m2": {"r²SCAN+rVV10": -1.27, "r²SCAN": -1.22, "PBEsol": -1.24, "LDA": -1.3}, "thickness_coupling_kt2_percent": {"r²SCAN+rVV10": 4.8, "r²SCAN": 4.4, "PBEsol": 4.0, "LDA": 4.5}, "C33_GPa": {"r²SCAN+rVV10": 279, "r²SCAN": 275, "PBEsol": 267, "LDA": 293}, "C11_GPa": {"r²SCAN+rVV10": 216, "r²SCAN": 216, "PBEsol": 206, "LDA": 223}, "C12_GPa": {"r²SCAN+rVV10": 139, "r²SCAN": 136, "PBEsol": 131, "LDA": 145}, "C13_GPa": {"r²SCAN+rVV10": 126, "r²SCAN": 121, "PBEsol": 118, "LDA": 133}, "C44_GPa": {"r²SCAN+rVV10": 31, "r²SCAN": 32, "PBEsol": 31, "LDA": 32}, "sound_speed_along_c_km_per_s": {"r²SCAN+rVV10": 7.33, "r²SCAN": 7.29, "PBEsol": 7.17, "LDA": 7.39}, "gap_eV": {"r²SCAN+rVV10": 1.59, "r²SCAN": 1.63, "PBEsol": 1.06, "LDA": 1.16, "HSE06": 2.92}, "lattice_constants_A": {"r²SCAN+rVV10": [3.135, 5.336], "r²SCAN": [3.144, 5.347], "PBEsol": [3.139, 5.352], "LDA": [3.099, 5.294]}, "what_explains_them_in_r²SCAN+rVV10": {"c_over_a": 1.702, "mean_u": 0.3657, "least_and_most_buckling_of_a_column_A": [0.71, 0.72], "volume_per_cation_site_A3": 22.71, "density_g_per_cm3": 5.451, "by_element": {"Zn": {"coordination": 4.0, "bond_A": 1.95, "bader_charge_e": 1.28, "born_charge_11_33_e": [2.0, 2.14], "shift_against_O_pm_per_MV_per_cm": 0.25, "shift_against_O_pm_per_percent_of_strain": 1.12}, "Mg": {"coordination": 4.0, "bond_A": 1.937, "bader_charge_e": 1.73, "born_charge_11_33_e": [1.91, 1.94], "shift_against_O_pm_per_MV_per_cm": 0.19, "shift_against_O_pm_per_percent_of_strain": 1.11}, "O": {"coordination": 4.0, "bond_A": 1.948, "bader_charge_e": -1.36, "born_charge_11_33_e": [-1.99, -2.1]}}, "mean_stress_in_the_plane_GPa": -6.9, "effective_polar_frequency_11_33_per_cm": [437, 441], "ions'_part_of_the_permittivity_33": {"linear": 4.03, "between fields of ±1 MV/cm": 4.03}, "with_the_ions_clamped": {"e33_C_per_m2": -0.65, "C33_GPa": 358}, "ions'_part_of_e33_C_per_m2": {"linear": 1.66, "between strains of ±0.5%": 1.66}}, "second_code": {"method": "VASP 6.6.1, in r²SCAN+rVV10 at 600 eV on a shifted 2×2×2 k-mesh, from its own forces, stresses and Berry phases at our DFT code's structure, with the ions free only along our DFT code's patterns of shifts", "ions'_part_of_the_permittivity_33": {"our DFT code": 4.03, "VASP": 4.0}, "e33_C_per_m2": {"our DFT code": 1.01, "VASP": 1.02}, "C33_GPa": {"our DFT code": 279, "VASP": 280}}}}, "changes": {"from": "ZnO with Mg on 16.7% of the cation sites, as a (0001) film at 0% biaxial strain", "the wurtzite phase's static permittivity along c": {"r²SCAN+rVV10": -0.63, "r²SCAN": -0.64, "PBEsol": -0.66, "LDA": -0.62, "methods_agree_on_the_sign": "yes"}, "the wurtzite phase's e33, in C/m²": {"r²SCAN+rVV10": -0.36, "r²SCAN": -0.35, "PBEsol": -0.35, "LDA": -0.35, "methods_agree_on_the_sign": "yes"}, "the wurtzite phase's d33 with its plane clamped, in pm/V": {"r²SCAN+rVV10": -2.91, "r²SCAN": -2.78, "PBEsol": -2.82, "LDA": -2.66, "methods_agree_on_the_sign": "yes"}, "the wurtzite phase's thickness coupling kt², in %": {"r²SCAN+rVV10": -5.5, "r²SCAN": -5.1, "PBEsol": -4.7, "LDA": -4.9, "methods_agree_on_the_sign": "yes"}, "the wurtzite phase's C33, in GPa": {"r²SCAN+rVV10": 68, "r²SCAN": 65, "PBEsol": 63, "LDA": 70, "methods_agree_on_the_sign": "yes"}}, "r²SCAN+rVV10_structure_of_the_wurtzite_phase": {"cell_A": [[9.404, 0.0, 0.0], [0.0, 10.859, 0.0], [0.0, 0.0, 10.673]], "fractional_positions": {"Zn": "0.0004 0.9996 0.9991; 0.1670 0.2501 0.9999; 0.9998 0.1664 0.2496; 0.1670 0.4168 0.2503; 0.9993 0.9995 0.4996; 0.1664 0.2503 0.4993; 0.0003 0.1674 0.7498; 0.1687 0.4172 0.7494; 0.0011 0.5001 0.0007; 0.1668 0.7499 0.0005; 0.9999 0.6674 0.2491; 0.1654 0.9170 0.2504; 0.9988 0.4989 0.4996; 0.1662 0.7501 0.4999; 0.9997 0.6671 0.7494; 0.1665 0.9171 0.7494; 0.3330 0.9999 0.0006; 0.5004 0.2512 0.0001; 0.3335 0.1675 0.2508; 0.5008 0.4164 0.2511; 0.5005 0.2500 0.5000; 0.3338 0.1650 0.7498; 0.3342 0.4998 0.0021; 0.4982 0.7503 0.0015; 0.5009 0.9167 0.2504; 0.5005 0.7495 0.5005; 0.4992 0.9161 0.7506; 0.8330 0.2498 0.9998; 0.6671 0.1650 0.2500; 0.6669 0.9991 0.5005; 0.8332 0.2504 0.5006; 0.6665 0.1667 0.7502; 0.8339 0.4177 0.7510; 0.6655 0.4998 0.0021; 0.8344 0.7501 0.9999; 0.8332 0.9170 0.2495; 0.6683 0.5001 0.5010; 0.8324 0.7492 0.4999; 0.6669 0.6670 0.7507; 0.8340 0.9166 0.7506", "Mg": "0.3334 0.9999 0.4985; 0.4998 0.4161 0.7490; 0.3322 0.6682 0.2498; 0.3328 0.5004 0.5000; 0.3323 0.6665 0.7494; 0.6664 0.9999 0.9983; 0.8333 0.4155 0.2482; 0.6664 0.6675 0.2481", "O": "0.9997 0.0001 0.1819; 0.1667 0.2502 0.1827; 0.9996 0.1665 0.4324; 0.1674 0.4172 0.4333; 0.9998 0.0006 0.6824; 0.1674 0.2500 0.6825; 0.0002 0.1668 0.9325; 0.1675 0.4169 0.9327; 0.9993 0.4996 0.1835; 0.1668 0.7503 0.1831; 0.9996 0.6663 0.4324; 0.1672 0.9172 0.4331; 0.0006 0.4999 0.6826; 0.1671 0.7499 0.6830; 0.0003 0.6665 0.9323; 0.1670 0.9165 0.9323; 0.3332 0.0003 0.1835; 0.5005 0.2501 0.1831; 0.3335 0.1660 0.4334; 0.4994 0.4174 0.4345; 0.3334 0.9993 0.6809; 0.5000 0.2503 0.6832; 0.3338 0.1666 0.9327; 0.5000 0.4171 0.9316; 0.3339 0.5015 0.1849; 0.4992 0.7493 0.1844; 0.3330 0.6659 0.4325; 0.4994 0.9167 0.4334; 0.3353 0.5009 0.6826; 0.4989 0.7491 0.6837; 0.3330 0.6662 0.9322; 0.5003 0.9169 0.9335; 0.6665 0.9995 0.1807; 0.8331 0.2499 0.1827; 0.6669 0.1660 0.4328; 0.8330 0.4161 0.4308; 0.6666 0.9996 0.6834; 0.8332 0.2507 0.6831; 0.6664 0.1659 0.9331; 0.8333 0.4172 0.9339; 0.6678 0.5007 0.1848; 0.8325 0.7499 0.1828; 0.6664 0.6663 0.4309; 0.8331 0.9161 0.4322; 0.6661 0.4997 0.6839; 0.8330 0.7501 0.6825; 0.6661 0.6669 0.9339; 0.8326 0.9171 0.9331"}}, "run_times": ["one phase's search with PET-MAD, and its r²SCAN+rVV10 relaxations in our DFT code (96 atoms): 92 s on 4 vCPUs (AMD EPYC).", "one phase's search with PET-MAD, and its r²SCAN+rVV10 relaxations in our DFT code (96 atoms): 80 s on 8 vCPUs (AMD EPYC).", "one phase's r²SCAN+rVV10 relaxations in our DFT code as a clamped film, with starts and steps from PET-MAD (96 atoms): 83 s on 8 vCPUs (AMD EPYC).", "r²SCAN+rVV10 relaxations and responses to fields and strains, for 1 phase, in our DFT code (96 atoms): 115 s on one H200.", "the phases relaxed again in r²SCAN, in our DFT code, with steps from PET-MAD (96 atoms): 94 s on 8 vCPUs (AMD EPYC).", "r²SCAN relaxations and responses to fields and strains, for 1 phase, in our DFT code (96 atoms): 80 s on one H200.", "the phases relaxed again in PBEsol, in our DFT code, with steps from PET-MAD (96 atoms): 73 s on 8 vCPUs (AMD EPYC).", "PBEsol relaxations and responses to fields and strains, for 1 phase, in our DFT code (96 atoms): 70 s on one H200.", "the phases relaxed again in LDA, in our DFT code, with steps from PET-MAD (96 atoms): 94 s on 8 vCPUs (AMD EPYC).", "LDA relaxations and responses to fields and strains, for 1 phase, in our DFT code (96 atoms): 58 s on one H200.", "HSE06 single points in our DFT code, with a search for lower electronic states (96 atoms): 18 s on one H200."]}